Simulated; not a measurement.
{"series": "A molecule breaks one of a surface atom's bonds (the etchant: HBr; the proton's relay: none; the surface: Ge(100)-(2×1), with one Br on each dimer atom; the site: 1; the atom's end groups at first: Br; the kind of bond: one to the solid; the earlier steps' gas: Br₂)", "what_changes": "the number of earlier steps on that atom, and where an atom has unlike bonds the one that breaks", "about": "These values are gathered from the members' own records, and the series may have further members that aren't given here. A pair of members is compared in the methods that have both. The methods disagree on it if two put it in opposite orders, each by more than any stated margin, and it's otherwise too close to tell if one is within that margin. Signs are counted likewise. A percentage is null where the mean size is within the margin. Agreement between methods doesn't show that they're right.", "quantities": [{"quantity": "the barrier from the lowest earlier minimum on the surface to the saddle, in eV"}, {"quantity": "the largest rise on the whole way from the reactants to the products, any desorption included, in eV"}, {"quantity": "the saddle's energy from the gas, in eV"}, {"quantity": "the adsorption energy, in eV", "methods_and_checks": [{"for": ["0, (*Ge)₂(*GeBr)GeBr, bond to *Ge (a back bond)"], "about": "Plane-wave PAW DFT on slabs in VASP 6.6.1, with no zero-point terms. A learned potential proposed the structures, r²SCAN+rVV10 converged them, and any other method is a single point on those. Where 17 saddles from the same search were set against experiments, mostly for small molecules on silicon and metals, r²SCAN+rVV10's energy from the gas was off by 0.38 eV on average (70% of their mean size), and too low in 16. Against seven measured activation energies of eliminations from silanes, halodisilanes and germanes in the gas, r²SCAN+rVV10 with zero-point terms was off by 0.18 eV on average (8%), and missed our mark on the changes between like reactions (0.28 eV off, or about 100% of their mean size). On those molecules ωB97M-V (7%) and CCSD(T) (5%) met our marks. The highest step of one atom's removal didn't predict the measured activation energies of eight whole etches of Si and SiO₂, and missed our mark. Three of those, all by halogens or their atoms, had a stage for which no path to a stable product was found, and the other five were off by 0.8 eV on average (about 80%). These checks, and any counts of repeated searches, are from calculations in our DFT code, another code. The quickest 26 of 28 steps that were searched afresh in both codes had the same sort of outcome, though in one a search found only a part of the path. Their r²SCAN+rVV10 barriers and other energies differed by a mean 0.018 eV (under 2%), and by at most 0.05 eV but for two reaction energies (0.13 and 0.28 eV), whose searches probably found different products. The other 2 weren't compared. RPBE has no dispersion term, so can put a state that dispersion binds, as it does a large adsorbed molecule, far too high. The methods' agreement is therefore also counted without it."}, {"for": ["0, (*Ge)₂(*GeBr)GeBr, bond to *GeBr (a dimer bond)", "1, (*Ge)₂GeBr₂, bond to *Ge (a back bond)"], "about": "Plane-wave PAW DFT on slabs in VASP 6.6.1, with no zero-point terms. A learned potential proposed the structures, r²SCAN+rVV10 converged them, and any other method is a single point on those. Where 17 saddles from the same search were set against experiments, mostly for small molecules on silicon and metals, r²SCAN+rVV10's energy from the gas was off by 0.38 eV on average (70% of their mean size), and too low in 16. Against seven measured activation energies of eliminations from silanes, halodisilanes and germanes in the gas, r²SCAN+rVV10 with zero-point terms was off by 0.18 eV on average (8%), and missed our mark on the changes between like reactions (0.28 eV off, or about 100% of their mean size). On those molecules ωB97M-V (7%) and CCSD(T) (5%) met our marks. The highest step of one atom's removal didn't predict the measured activation energies of eight whole etches of Si and SiO₂, and missed our mark. Three of those, all by halogens or their atoms, had a stage for which no path to a stable product was found, and the other five were off by 0.8 eV on average (about 80%). These checks, and any counts of repeated searches, are from calculations in our DFT code, another code. The quickest 26 of 28 steps that were searched afresh in both codes had the same sort of outcome, though in one a search found only a part of the path. Their r²SCAN+rVV10 barriers and other energies differed by a mean 0.018 eV (under 2%), and by at most 0.05 eV but for two reaction energies (0.13 and 0.28 eV), whose searches probably found different products. The other 2 weren't compared. RPBE has no dispersion term, so can put a state that dispersion binds, as it does a large adsorbed molecule, far too high. The methods' agreement is therefore also counted without it. A value “on a cluster” is a hybrid's on the slab, corrected to the named method on a cluster that is cut from it, and so isn't independent of that hybrid's."}], "agreement": {"margin": 0.03, "all methods but RPBE and ωB97M-V on a cluster": {"on_each_pair's_order": {"agree": 0, "disagree": 0, "too_close_to_tell": 3}}, "all methods": {"on_each_pair's_order": {"agree": 0, "disagree": 0, "too_close_to_tell": 3}}, "HSE06-D3(BJ) against r²SCAN+rVV10": {"on_each_pair's_order": {"agree": 0, "disagree": 0, "too_close_to_tell": 3}, "mean_difference": -0.0267, "mean_absolute_difference_as_percent_of_the_mean_size": 12.9}, "rev-vdW-DF2 against r²SCAN+rVV10": {"on_each_pair's_order": {"agree": 0, "disagree": 0, "too_close_to_tell": 3}, "mean_difference": 0.00667, "mean_absolute_difference_as_percent_of_the_mean_size": 3.2}, "RPBE against r²SCAN+rVV10": {"on_each_pair's_order": {"agree": 0, "disagree": 0, "too_close_to_tell": 3}, "mean_difference": 0.277, "mean_absolute_difference_as_percent_of_the_mean_size": 133.9}, "ωB97M-V on a cluster against r²SCAN+rVV10": {"on_each_pair's_order": {"agree": 0, "disagree": 0, "too_close_to_tell": 1}, "mean_difference": -0.005, "mean_absolute_difference_as_percent_of_the_mean_size": 2.4}}}, {"quantity": "the reaction energy, in eV", "methods_and_checks": [{"for": ["0, (*Ge)₂(*GeBr)GeBr, bond to *Ge (a back bond)"], "about": "Plane-wave PAW DFT on slabs in VASP 6.6.1, with no zero-point terms. A learned potential proposed the structures, r²SCAN+rVV10 converged them, and any other method is a single point on those. Where 17 saddles from the same search were set against experiments, mostly for small molecules on silicon and metals, r²SCAN+rVV10's energy from the gas was off by 0.38 eV on average (70% of their mean size), and too low in 16. Against seven measured activation energies of eliminations from silanes, halodisilanes and germanes in the gas, r²SCAN+rVV10 with zero-point terms was off by 0.18 eV on average (8%), and missed our mark on the changes between like reactions (0.28 eV off, or about 100% of their mean size). On those molecules ωB97M-V (7%) and CCSD(T) (5%) met our marks. The highest step of one atom's removal didn't predict the measured activation energies of eight whole etches of Si and SiO₂, and missed our mark. Three of those, all by halogens or their atoms, had a stage for which no path to a stable product was found, and the other five were off by 0.8 eV on average (about 80%). These checks, and any counts of repeated searches, are from calculations in our DFT code, another code. The quickest 26 of 28 steps that were searched afresh in both codes had the same sort of outcome, though in one a search found only a part of the path. Their r²SCAN+rVV10 barriers and other energies differed by a mean 0.018 eV (under 2%), and by at most 0.05 eV but for two reaction energies (0.13 and 0.28 eV), whose searches probably found different products. The other 2 weren't compared. RPBE has no dispersion term, so can put a state that dispersion binds, as it does a large adsorbed molecule, far too high. The methods' agreement is therefore also counted without it."}, {"for": ["0, (*Ge)₂(*GeBr)GeBr, bond to *GeBr (a dimer bond)", "1, (*Ge)₂GeBr₂, bond to *Ge (a back bond)", "2, (*Ge)GeBr₃, bond to *Ge (a back bond)"], "about": "Plane-wave PAW DFT on slabs in VASP 6.6.1, with no zero-point terms. A learned potential proposed the structures, r²SCAN+rVV10 converged them, and any other method is a single point on those. Where 17 saddles from the same search were set against experiments, mostly for small molecules on silicon and metals, r²SCAN+rVV10's energy from the gas was off by 0.38 eV on average (70% of their mean size), and too low in 16. Against seven measured activation energies of eliminations from silanes, halodisilanes and germanes in the gas, r²SCAN+rVV10 with zero-point terms was off by 0.18 eV on average (8%), and missed our mark on the changes between like reactions (0.28 eV off, or about 100% of their mean size). On those molecules ωB97M-V (7%) and CCSD(T) (5%) met our marks. The highest step of one atom's removal didn't predict the measured activation energies of eight whole etches of Si and SiO₂, and missed our mark. Three of those, all by halogens or their atoms, had a stage for which no path to a stable product was found, and the other five were off by 0.8 eV on average (about 80%). These checks, and any counts of repeated searches, are from calculations in our DFT code, another code. The quickest 26 of 28 steps that were searched afresh in both codes had the same sort of outcome, though in one a search found only a part of the path. Their r²SCAN+rVV10 barriers and other energies differed by a mean 0.018 eV (under 2%), and by at most 0.05 eV but for two reaction energies (0.13 and 0.28 eV), whose searches probably found different products. The other 2 weren't compared. RPBE has no dispersion term, so can put a state that dispersion binds, as it does a large adsorbed molecule, far too high. The methods' agreement is therefore also counted without it. A value “on a cluster” is a hybrid's on the slab, corrected to the named method on a cluster that is cut from it, and so isn't independent of that hybrid's."}], "agreement": {"margin": 0.03, "all methods but RPBE and ωB97M-V on a cluster": {"on_each_pair's_order": {"agree": 6, "disagree": 0}}, "all methods": {"on_each_pair's_order": {"agree": 6, "disagree": 0}}, "HSE06-D3(BJ) against r²SCAN+rVV10": {"on_each_pair's_order": {"agree": 6, "disagree": 0}, "mean_difference": 0.04, "mean_absolute_difference_as_percent_of_the_mean_size": 17.9}, "rev-vdW-DF2 against r²SCAN+rVV10": {"on_each_pair's_order": {"agree": 6, "disagree": 0}, "mean_difference": 0.135, "mean_absolute_difference_as_percent_of_the_mean_size": 23.1}, "RPBE against r²SCAN+rVV10": {"on_each_pair's_order": {"agree": 6, "disagree": 0}, "mean_difference": 0.3, "mean_absolute_difference_as_percent_of_the_mean_size": 144.2}, "ωB97M-V on a cluster against r²SCAN+rVV10": {"on_each_pair's_order": {"agree": 1, "disagree": 0}, "mean_difference": -0.055, "mean_absolute_difference_as_percent_of_the_mean_size": 16.3}}}]}